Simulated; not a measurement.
{"formula": "YBO2Se", "space_group": "Cmc2_1", "property": "point defect", "of": {"defect": "Si on B's site"}, "method": {"name": "HSE06 supercell at one k-point, with the atoms held where r²SCAN left them after a search in PBEsol, and corrected for its size", "program": "VASP 6.6.1, with our DFT code for the band gap and the permittivities, and pydefect 0.10.1 for the correction"}, "notes": ["Charges from +1 to −1 were calculated, in a supercell of 50 atoms whose images lie 9.7 Å apart. There, at one mean-value k-point, away from Γ, VASP relaxed twelve defect structures with PBEsol, and then, with r²SCAN, the best at each charge that the defect held. A relaxation stops, often at its first step in the second functional, once it is predicted to gain under 4 meV more in the first or 8 meV in the second, and that gain is counted. One that runs out of steps may have up to 50 meV left. The size correction (after Kumagai and Oba) uses a static permittivity of 6.2 to 11.4 by axis.", "Only the nearest neighbours are listed, so longer bonds may be left out.", "The remaining notes are on the crystal's structure and ground state.", "The gap in r²SCAN is typically 20 to 30% too narrow, by our tests."], "caution": "Some of these results are doubtful; see the notes after them.", "values": {"host_band_gap_eV": 3.28, "stable_charges": [1, 0, -1], "transition_levels": [{"charges": "+1/0", "above_valence_band_eV": 1.63, "below_conduction_band_eV": 1.65}, {"charges": "0/-1", "above_valence_band_eV": 1.64, "below_conduction_band_eV": 1.64}]}, "structure": {"cell": {"a": 5.635, "b": 16.49, "c": 4.18}, "sites": [["Y", "4a", 0, 0.1805, 0], ["B", "4a", 0, 0.0403, 0.4118], ["O", "4a", 0, 0.0315, 0.0808], ["O", "4a", 0, 0.116, 0.5155], ["Se", "4a", 0, 0.31, 0.5076]], "relaxed_in": "r²SCAN", "starting_structure": "a calculated one from the Open Quantum Materials Database"}, "ground_state": {"method": "r²SCAN", "program": "our DFT code", "energy_above_hull_meV_per_atom": 0, "magnetic_order": "none"}, "notes_on_the_results": {"notes": ["VASP then ran HSE06 on three of the defect's structures and on the perfect cell, with the atoms held. Those are the states that were stable in r²SCAN or might become so, and the hybrid hasn't tested any other charge. The valence-band top is the perfect cell's highest level, moved by r²SCAN's step from its k-point to the true top, and the gap of 3.3 eV is HSE06's by our DFT code.", "As the Fermi level rises through the gap, the defect's charge goes from +1 to 0, then −1. (+1/0) lies 1.63 eV above the valence-band top and 1.65 eV below the conduction-band bottom. (0/−1) lies 1.64 eV above the valence-band top and 1.64 eV below the conduction-band bottom.", "Counting from the valence-band top, the study from r²SCAN's energies, in the same gap, has (+1/0) at 1.44 eV; (0/−1) at 1.64 eV.", "At a charge of +1, it has 3 O at 1.60 to 1.65 Å and 1 Se at 2.31 Å, where B had 3 O at 1.32 to 1.39 Å, and lies 1.4 Å off the site, and one O atom has moved 1.6 Å off its site. At a charge of 0, with one unpaired electron and 58% of the atoms' spin on one Si, it has 3 O at 1.61 to 1.67 Å, where B had 3 O at 1.32 to 1.39 Å, and lies 1.2 Å off the site. At a charge of −1, it has 3 O at 1.70 to 1.79 Å, where B had 3 O at 1.32 to 1.39 Å, and lies 1.4 Å off the site.", "The charge 0 is stable by only 0.01 eV, which is within this method's error, so it may not be stable at all. HSE06 often makes so wide a gap too narrow, by a few tenths of an eV or, in the widest, by over 2 eV, so levels may lie further from one edge or both than is given, and one just inside the true gap may be missed."], "on_the_method": {"known_error": "Twenty donors' levels were 0.13 eV from measured ones on average, but the eight deeper than 0.1 eV were 0.3 off and the worst 1.2."}}, "run_times": {"this_property": ["Our DFT code, r²SCAN single point (10 atoms, 48 k-points): 8 s on 4 vCPUs (AMD EPYC).", "Our DFT code, HSE06 single point with band energies (10 atoms, 48 k-points, bands at 2 k-points): 8.1 min on 16 vCPUs (AMD EPYC).", "Our DFT code, r²SCAN single point with band energies (10 atoms, 105 k-points, bands at 4 k-points): 11 s on 4 vCPUs (AMD EPYC).", "Our DFT code, r²SCAN DFPT Γ-point phonons, permittivity and Born charges with their ground state (10 atoms, 48 k-points, further k-points of its own for the field's response): 30 s on 16 vCPUs (AMD EPYC).", "pydefect, finite-size charge corrections, 13 runs: 2 to 4 s each on 4 vCPUs, summing to 36 s.", "Its runs, timed or not, include those on the perfect crystal, and the semilocal search for the defect's structures."]}}